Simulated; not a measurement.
{"series": "On GaN(0001), with three Cl for every four top Ga atoms, one Ga atom takes one tfac after another", "what_changes": "their number", "about": "These values are gathered from the members' own records, and the series may have further members that aren't given here. A pair of members is compared in the methods that have both. The methods disagree on it if two put it in opposite orders, each by more than any stated margin, and it's otherwise too close to tell if one is within that margin. Signs are counted likewise. A percentage is null where the mean size is within the margin. Agreement between methods doesn't show that they're right.", "quantities": [{"quantity": "the energy to take up the last ligand from its acid, in eV", "methods_and_checks": ["A model of a step in thermal atomic layer etching. Materials and reagents are varied systematically, so this pair needn't be a known or workable etch. Each value is the energy of its equation's right side less the left, so a large positive one is a very unfavourable step. What isn't in square brackets is a gas. Each gas is the one written molecule, though some would condense or form dimers, as those of Al and Ga do strongly. Plane-wave PAW DFT, with no zero-point terms. Learned potentials proposed the structures, r²SCAN+rVV10 converged them, and any other method is a single point on those. RPBE has no dispersion term, so can put a state that dispersion binds, as it does a large adsorbed molecule, far too high. This sort missed our check against the temperatures at which chlorosilanes and TiCl₄ begin to etch fluoride powders, which tests only an order. Over 17 cases, the energy of an atom's whole removal from one flat face in r²SCAN+rVV10 put 28 of 38 like pairs (74%) in the measured order, where the mark was 75% and chance gives 50%. Those cases rest on seven slabs, and no other ligand or sort of surface was tested. With two or more ligands on the atom, one search alone can miss a far lower form. "], "members": [{"member": "1", "note": "[surface] + Htfac → [Ga with 1 tfac] + HCl. With 1 tfac, 1 of the surface's own Cl has gone to a new site, and that state's energy includes this, on which the methods can differ much. tfac is trifluoroacetylacetonate. Its own record lists a doubt.", "r²SCAN+rVV10": 0.01, "HSE06-D3(BJ)": 0.16, "rev-vdW-DF2": 0.36, "RPBE": 1.64, "ωB97M-V": -0.18}, {"member": "2", "note": "[Ga with 1 tfac] + Htfac → [Ga with 2 tfac] + HCl. With 1 tfac, 1 of the surface's own Cl has gone to a new site, and that state's energy includes this, on which the methods can differ much. With 2 tfac, 2 of the surface's own Cl have gone to new sites, and that state's energy includes this, on which the methods can differ much. With 2 tfac, a ligand is mainly bonded to a neighbouring Ga atom. tfac is trifluoroacetylacetonate. By a learned potential, the surface with 2 tfac on its Ga atom and 2 Cl fewer is metastable by about 1.6 eV. Its own record lists a doubt.", "r²SCAN+rVV10": 2.1, "HSE06-D3(BJ)": 2.16, "rev-vdW-DF2": 1.86, "RPBE": 2.32, "ωB97M-V": 1.93}], "agreement": {"margin": 0.03, "all methods but RPBE": {"on_each_member's_sign": {"agree": 1, "disagree": 1}, "on_each_pair's_order": {"agree": 1, "disagree": 0}}, "all methods": {"on_each_member's_sign": {"agree": 1, "disagree": 1}, "on_each_pair's_order": {"agree": 1, "disagree": 0}}, "HSE06-D3(BJ) against r²SCAN+rVV10": {"on_each_member's_sign": {"agree": 1, "disagree": 0, "too_close_to_tell": 1}, "on_each_pair's_order": {"agree": 1, "disagree": 0}, "mean_difference": 0.105, "mean_absolute_difference_as_percent_of_the_mean_size": 10.0, "mean_absolute_difference_in_changes_between_members_as_percent_of_their_mean_size": 4.3}, "rev-vdW-DF2 against r²SCAN+rVV10": {"on_each_member's_sign": {"agree": 1, "disagree": 0, "too_close_to_tell": 1}, "on_each_pair's_order": {"agree": 1, "disagree": 0}, "mean_difference": 0.055, "mean_absolute_difference_as_percent_of_the_mean_size": 28.0, "mean_absolute_difference_in_changes_between_members_as_percent_of_their_mean_size": 28.2}, "ωB97M-V against r²SCAN+rVV10": {"on_each_member's_sign": {"agree": 1, "disagree": 0, "too_close_to_tell": 1}, "on_each_pair's_order": {"agree": 1, "disagree": 0}, "mean_difference": -0.18, "mean_absolute_difference_as_percent_of_the_mean_size": 17.1, "mean_absolute_difference_in_changes_between_members_as_percent_of_their_mean_size": 1.0}, "RPBE against r²SCAN+rVV10": {"on_each_member's_sign": {"agree": 1, "disagree": 0, "too_close_to_tell": 1}, "on_each_pair's_order": {"agree": 1, "disagree": 0}, "mean_difference": 0.925, "mean_absolute_difference_as_percent_of_the_mean_size": 87.7, "mean_absolute_difference_in_changes_between_members_as_percent_of_their_mean_size": 67.5}}}]}